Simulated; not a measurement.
{"material": "amorphous P₂Si₂O₉ on 4H-SiC", "family": "amorphous insulators on GaN and silicon carbide", "design": {"channel": "4H-SiC", "host": "P", "guest": "Si", "share": 0.5, "nitrogen": 0}, "what": "one cell of amorphous P₂Si₂O₉", "formula": "O81P18Si18", "method": "Quenched from the melt with the learned potential PET-MAD, which also gave the vibrations, and relaxed with its cell in r²SCAN (our DFT code). The gap with vibrations is from one snapshot, so its difference from the gap at rest is noisy. A gap is at Γ. It passes over one filled level for every 20 anions, and up to as many empty ones that are spread over fewer than ten atoms. The optical permittivity is from r²SCAN in VASP.", "check_against_measurements": {"summary": "Barriers for holes were compared with 18 photoemission values from three groups, mostly of simple oxides on GaN. A change of insulator within one group's values was 0.63 eV off, against 1.03 eV for predicting no change, but among the metal oxides alone it was hardly better than predicting no change. Barriers for electrons failed the same check (1.6 eV off, no better than no change), and oxynitrides, the interface's own dipole and the other properties are unchecked.", "properties": {"barrier for holes": {"bar": "missed, with an error in a change of 0.63 eV, where 0.5 was allowed and predicting no change gives 1.03", "least_change_taken_as_resolved": "0.65 eV"}}, "failed": {"barrier for electrons": "an error in a change of 1.63 eV, against a bar of 0.50 and 1.60 for predicting no change"}}, "known_limit": "Against 12 measured cases on GaN and SiC, ten of this method's conduction edges were within about 0.8 eV, as often high as low. MgO's was about 3 eV too low, and that of an oxide of Al and Ti 1.5 eV too high. So a change in the barrier for electrons between insulators was no better than predicting none.", "caveats": ["By our own rule, a cell is partly crystallised if its cations' strongest Bragg peak is over half a perfect crystal's. Glassy ones have 0.15 to 0.4 of it, and some lie between.", "The hybrid's gaps of these glasses can miss those of real films by about 2 eV either way. Silica's is 9.9 eV against a measured 8.9 (Afanas'ev and Stesmans, 2000), and MgO's barriers on GaN are 2.3 eV for holes and 0.1 for electrons, against a measured 1.2 and 2.8 (Supardan and colleagues, 2019)."], "quench_ps": 13.8, "partly_crystallised": false, "density_g_cm3": 2.232, "optical_permittivity_zz": 2.132, "gap_ev": {"r2scan": 5.728, "hse06": 6.846, "dielectric_dependent_pbe0": 9.924, "dielectric_dependent_pbe0_with_vibrations": 9.158}, "cations": {"P": {"anions_around": 4.0, "median_bond_angstrom": 1.567}, "Si": {"anions_around": 4.111, "median_bond_angstrom": 1.627}}, "largest_force_left_ev_angstrom": 0.025, "structure_from_learned_potential": {"lattice_angstrom": [[12.013, 0.0, 0.0], [0.0, 12.013, 0.0], [0.0, 0.0, 12.013]], "sites_fractional": [["O", 0.0454, 0.9708, 0.0267], ["O", 0.6318, 0.0569, 0.4704], ["O", 0.6996, 0.0777, 0.1292], ["O", 0.2873, 0.6156, 0.7042], ["O", 0.419, 0.2801, 0.377], ["O", 0.6992, 0.2453, 0.3999], ["O", 0.9722, 0.3648, 0.125], ["Si", 0.7945, 0.5537, 0.4272], ["O", 0.5492, 0.5564, 0.2072], ["O", 0.9835, 0.6164, 0.1785], ["O", 0.535, 0.2444, 0.7307], ["O", 0.5147, 0.1253, 0.2388], ["O", 0.2042, 0.2274, 0.8166], ["O", 0.5125, 0.9777, 0.0695], ["Si", 0.1652, 0.35, 0.7902], ["O", 0.0767, 0.8356, 0.8542], ["Si", 0.3455, 0.5317, 0.7978], ["Si", 0.0014, 0.8636, 0.9607], ["O", 0.2432, 0.6967, 0.5212], ["O", 0.2982, 0.8077, 0.8911], ["O", 0.4095, 0.0773, 0.4208], ["Si", 0.415, 0.3204, 0.5049], ["O", 0.2939, 0.1384, 0.2463], ["P", 0.5597, 0.5915, 0.3364], ["Si", 0.8068, 0.1183, 0.1985], ["O", 0.9482, 0.3504, 0.4705], ["P", 0.7678, 0.7871, 0.5364], ["O", 0.0354, 0.6943, 0.5684], ["O", 0.8437, 0.2457, 0.8314], ["P", 0.0281, 0.0963, 0.0587], ["P", 0.0306, 0.2745, 0.4261], ["P", 0.0657, 0.3517, 0.1997], ["O", 0.0321, 0.3557, 0.8138], ["O", 0.9858, 0.0126, 0.629], ["O", 0.8181, 0.892, 0.5036], ["O", 0.1136, 0.6508, 0.3682], ["P", 0.934, 0.7308, 0.14], ["O", 0.8238, 0.7048, 0.0708], ["O", 0.5919, 0.6479, 0.7252], ["O", 0.9204, 0.5619, 0.3795], ["Si", 0.4424, 0.1553, 0.6893], ["O", 0.4667, 0.7803, 0.0071], ["P", 0.1225, 0.6513, 0.4978], ["O", 0.0383, 0.258, 0.2983], ["O", 0.5157, 0.4076, 0.0711], ["P", 0.925, 0.3001, 0.7614], ["O", 0.5439, 0.1997, 0.0363], ["O", 0.9188, 0.0912, 0.1331], ["O", 0.732, 0.719, 0.8663], ["Si", 0.2667, 0.1202, 0.8691], ["Si", 0.0228, 0.5721, 0.299], ["P", 0.609, 0.454, 0.1478], ["P", 0.7061, 0.6824, 0.7449], ["O", 0.4133, 0.3179, 0.917], ["O", 0.2749, 0.1337, 0.003], ["O", 0.8159, 0.6753, 0.5015], ["O", 0.1332, 0.5154, 0.5188], ["Si", 0.7444, 0.1166, 0.4357], ["O", 0.7862, 0.4266, 0.3365], ["O", 0.2199, 0.8156, 0.6929], ["P", 0.9513, 0.1188, 0.5853], ["Si", 0.7702, 0.4704, 0.6659], ["O", 0.4842, 0.0446, 0.6228], ["O", 0.9187, 0.8125, 0.2284], ["O", 0.6606, 0.8442, 0.0266], ["O", 0.6482, 0.8765, 0.3025], ["Si", 0.201, 0.8699, 0.8173], ["P", 0.5821, 0.8215, 0.3877], ["O", 0.4425, 0.4571, 0.7444], ["O", 0.3691, 0.2744, 0.121], ["O", 0.7507, 0.7822, 0.6696], ["O", 0.7145, 0.4795, 0.096], ["O", 0.8081, 0.0735, 0.3259], ["O", 0.1707, 0.3641, 0.6521], ["O", 0.6871, 0.6036, 0.3532], ["P", 0.3024, 0.729, 0.6391], ["O", 0.7961, 0.5894, 0.7258], ["Si", 0.4067, 0.1585, 0.3146], ["O", 0.6411, 0.7738, 0.4949], ["O", 0.239, 0.4534, 0.8344], ["O", 0.6633, 0.4165, 0.7238], ["O", 0.9775, 0.2204, 0.6654], ["O", 0.1225, 0.1173, 0.1431], ["O", 0.543, 0.9224, 0.8653], ["O", 0.3177, 0.4212, 0.5125], ["O", 0.3879, 0.6172, 0.896], ["Si", 0.5044, 0.0179, 0.4933], ["O", 0.7558, 0.4807, 0.5342], ["O", 0.0242, 0.1691, 0.962], ["P", 0.545, 0.8857, 0.9804], ["O", 0.179, 0.3145, 0.1539], ["Si", 0.54, 0.3749, 0.6958], ["O", 0.0196, 0.7588, 0.045], ["O", 0.8819, 0.3991, 0.6894], ["O", 0.3807, 0.113, 0.799], ["O", 0.0266, 0.1538, 0.4761], ["O", 0.2091, 0.0017, 0.8342], ["O", 0.1564, 0.3152, 0.4535], ["Si", 0.7713, 0.7861, 0.9747], ["P", 0.7285, 0.324, 0.3023], ["Si", 0.5667, 0.0933, 0.1196], ["P", 0.1952, 0.4066, 0.537], ["O", 0.0926, 0.4572, 0.2747], ["P", 0.3522, 0.7202, 0.9714], ["O", 0.4145, 0.7682, 0.6207], ["O", 0.3699, 0.227, 0.5946], ["O", 0.8293, 0.1359, 0.5412], ["O", 0.4897, 0.8911, 0.4456], ["O", 0.7925, 0.2555, 0.215], ["O", 0.5155, 0.7158, 0.3395], ["O", 0.8685, 0.8721, 0.9384], ["P", 0.4539, 0.2958, 0.0289], ["O", 0.5248, 0.3714, 0.5604], ["O", 0.4955, 0.5175, 0.4066], ["Si", 0.2456, 0.1904, 0.1281], ["O", 0.2867, 0.6881, 0.0677], ["O", 0.6145, 0.3579, 0.244]]}, "structure_after_r2scan": {"lattice_angstrom": [[12.129, -0.025, -0.022], [-0.025, 12.236, -0.493], [-0.022, -0.493, 11.847]], "sites_fractional": [["O", 0.0491, 0.9601, 0.0436], ["O", 0.6345, 0.061, 0.4463], ["O", 0.6983, 0.0895, 0.1042], ["O", 0.2915, 0.6099, 0.7045], ["O", 0.4196, 0.276, 0.3775], ["O", 0.6985, 0.2492, 0.3896], ["O", 0.9833, 0.3455, 0.0982], ["Si", 0.787, 0.5503, 0.4391], ["O", 0.5397, 0.5487, 0.2185], ["O", 0.9778, 0.624, 0.1841], ["O", 0.5316, 0.2535, 0.7341], ["O", 0.5187, 0.1348, 0.2248], ["O", 0.2021, 0.2276, 0.8067], ["O", 0.512, 0.9863, 0.0499], ["Si", 0.1657, 0.3483, 0.7851], ["O", 0.0873, 0.8305, 0.8601], ["Si", 0.3436, 0.5341, 0.8013], ["Si", 0.0076, 0.8532, 0.9669], ["O", 0.2445, 0.6835, 0.5234], ["O", 0.3059, 0.8192, 0.9007], ["O", 0.4173, 0.071, 0.3992], ["Si", 0.4139, 0.3215, 0.5079], ["O", 0.2976, 0.1398, 0.2332], ["P", 0.5467, 0.582, 0.353], ["Si", 0.8065, 0.1269, 0.1765], ["O", 0.9525, 0.3606, 0.4729], ["P", 0.758, 0.7826, 0.5635], ["O", 0.0406, 0.6889, 0.5864], ["O", 0.8494, 0.2521, 0.8364], ["P", 0.0321, 0.0875, 0.0453], ["P", 0.0269, 0.2815, 0.4168], ["P", 0.0616, 0.3488, 0.1907], ["O", 0.0354, 0.3561, 0.8164], ["O", 0.9895, 0.0204, 0.5967], ["O", 0.8102, 0.8834, 0.5362], ["O", 0.1057, 0.6432, 0.3777], ["P", 0.9419, 0.7396, 0.1497], ["O", 0.8248, 0.721, 0.0896], ["O", 0.593, 0.6365, 0.7324], ["O", 0.9066, 0.5718, 0.382], ["Si", 0.4415, 0.1643, 0.684], ["O", 0.4775, 0.7848, 0.0059], ["P", 0.1219, 0.6434, 0.5077], ["O", 0.0238, 0.2639, 0.2859], ["O", 0.5208, 0.4053, 0.0646], ["P", 0.926, 0.3028, 0.7636], ["O", 0.5355, 0.2016, 0.0204], ["O", 0.918, 0.1006, 0.1109], ["O", 0.7239, 0.7086, 0.8889], ["Si", 0.2634, 0.1238, 0.8579], ["Si", 0.0088, 0.5748, 0.3021], ["P", 0.6071, 0.454, 0.1516], ["P", 0.7036, 0.6757, 0.7612], ["O", 0.4, 0.3184, 0.916], ["O", 0.2749, 0.1441, 0.9939], ["O", 0.803, 0.6701, 0.5234], ["O", 0.133, 0.5107, 0.5224], ["Si", 0.7433, 0.1235, 0.4163], ["O", 0.7864, 0.4264, 0.3393], ["O", 0.2311, 0.8068, 0.698], ["P", 0.9505, 0.1248, 0.5665], ["Si", 0.7721, 0.4679, 0.6749], ["O", 0.4933, 0.0606, 0.6089], ["O", 0.9448, 0.8276, 0.2396], ["O", 0.6673, 0.8588, 0.0357], ["O", 0.661, 0.8379, 0.3199], ["Si", 0.2085, 0.8693, 0.8228], ["P", 0.5841, 0.8072, 0.4056], ["O", 0.4457, 0.461, 0.7562], ["O", 0.3713, 0.2824, 0.1232], ["O", 0.7447, 0.7778, 0.6982], ["O", 0.7126, 0.485, 0.1075], ["O", 0.805, 0.0804, 0.3011], ["O", 0.1626, 0.3573, 0.6448], ["O", 0.6719, 0.5894, 0.3756], ["P", 0.3095, 0.7174, 0.6407], ["O", 0.7972, 0.5886, 0.7382], ["Si", 0.4101, 0.1573, 0.3041], ["O", 0.6316, 0.7728, 0.5216], ["O", 0.2393, 0.4541, 0.8294], ["O", 0.666, 0.4161, 0.7308], ["O", 0.9723, 0.223, 0.6586], ["O", 0.1206, 0.1313, 0.1302], ["O", 0.5623, 0.8974, 0.8537], ["O", 0.3151, 0.4176, 0.5198], ["O", 0.3782, 0.6247, 0.9047], ["Si", 0.5107, 0.0235, 0.4776], ["O", 0.7593, 0.4741, 0.5417], ["O", 0.0325, 0.1282, 0.9332], ["P", 0.5552, 0.8835, 0.9738], ["O", 0.1833, 0.3199, 0.1654], ["Si", 0.5415, 0.3796, 0.7024], ["O", 0.0211, 0.7508, 0.0458], ["O", 0.8819, 0.3994, 0.6993], ["O", 0.3765, 0.1159, 0.7857], ["O", 0.0212, 0.1636, 0.4582], ["O", 0.2139, 0.9998, 0.8284], ["O", 0.1551, 0.3166, 0.4385], ["Si", 0.7749, 0.7897, 0.989], ["P", 0.727, 0.3264, 0.297], ["Si", 0.566, 0.103, 0.1003], ["P", 0.1925, 0.4035, 0.535], ["O", 0.0706, 0.4586, 0.2688], ["P", 0.3562, 0.7354, 0.98], ["O", 0.421, 0.7512, 0.6201], ["O", 0.3688, 0.2312, 0.5923], ["O", 0.8285, 0.1394, 0.5237], ["O", 0.4962, 0.8925, 0.4477], ["O", 0.7934, 0.2612, 0.2044], ["O", 0.5072, 0.7049, 0.3631], ["O", 0.8755, 0.8609, 0.942], ["P", 0.4485, 0.2982, 0.0246], ["O", 0.5243, 0.3721, 0.5649], ["O", 0.4778, 0.5106, 0.4144], ["Si", 0.247, 0.1987, 0.1238], ["O", 0.2952, 0.7201, 0.0823], ["O", 0.6143, 0.3586, 0.2407]]}, "run_times": ["r²SCAN and HSE06 on the channel's crystal in our DFT code (8 atoms): 8 s on 16 vCPUs (Intel Xeon).", "melt, quench and vibrations of the glass with PET-MAD, 6 runs (117 atoms): 1,514 to 3,008 s each on 4 vCPUs (AMD EPYC, Intel Xeon).", "r²SCAN relaxation of the glass in our DFT code, 6 runs (117 atoms): 183 to 1,057 s each on 16 vCPUs (AMD EPYC).", "levels of the glass in our DFT code, once with HSE06 and twice with dielectric-dependent PBE0, 6 runs (117 atoms): 254 to 480 s each on 16 vCPUs (AMD EPYC).", "melt and quench of the insulator on the channel with PET-MAD, 10 runs (284 atoms): 768 to 2,045 s each on 16 vCPUs (AMD EPYC, Intel Xeon).", "r²SCAN relaxation of the stack in our DFT code, 10 runs (380 atoms): 212 to 652 s each on 16 vCPUs (AMD EPYC, Intel Xeon)."]}